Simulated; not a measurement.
{"fragment": "CH3CO", "formula": "C2H3O", "face": "Ru(10-11)", "about": "Part of a network of reactions for the thermal atomic layer deposition of Ru on itself. The slab was cut from the crystal at rev-vdW-DF2's lattice (a = 2.711, c = 4.276 Å), and is 6.5 Å thick, with its lowest 50% of atoms held. In rev-vdW-DF2 its surface energy is 10% above that of the lowest face that was tried, (0001). In rev-vdW-DF2's tests of this slab with Cl, CO and an adatom, a finer k-mesh than the energies' moved an energy of adsorption by up to 0.02 eV (1.0%), a wider cell (where the site was the same) by 0.008 eV (0.4%), and more held layers by 0.09 eV (4.8%), where the percentages are of those energies' mean size.", "method": "Plane-wave PAW DFT. rev-vdW-DF2 made the structures and vibrations, from starts that learned potentials proposed, and r²SCAN+rVV10, optB88-vdW and RPBE are single points on those structures. optB88-vdW is close kin to rev-vdW-DF2, so their agreement shows little, and RPBE has no dispersion, so it binds large fragments too weakly. A star marks what is adsorbed. Each fragment is alone in its cell on a clean face, where a film that grows is crowded and rough. Energies are electronic, with no zero-point energy unless they say so. The slab is Ru56, with its lowest 28 atoms held, in a cell of 0.93 nm² by 22.5 Å, with a dipole correction. Its k-mesh is 2×2 shifted for structures and 3×3 for energies, which are extrapolated from a Gaussian smearing of 0.2 eV. Each energy had a search for lower electronic states. rev-vdW-DF2's also tested for a magnet, and the other methods have spin only where it found one. Free molecules and solids were relaxed in rev-vdW-DF2 too, in cells and meshes of their own, and each method has one cutoff for them and the slab. Atoms count as bonded within 1.22 times the sum of their covalent radii plus 0.1 Å, and hollows of different stacking aren't told apart. Wavenumbers are with the slab held still, so by the reduced mass the stretch of a bond to one of its atoms is too low, by up to about half where that atom is much the lighter.", "search": "The learned potential PET-MAD relaxed 112 starts, which were made by docking it at random sites. It then tried 64 changes to the lowest. Another learned potential relaxed 144 more starts. DFT relaxed 5 of the proposed structures.", "known_errors": ["Against 9 binding energies of H, O and small molecules on Ru, Rh and Ir, derived from measurements, the mean absolute error was 0.33 eV (29% of the mean size) in rev-vdW-DF2, 0.49 (43%) in r²SCAN+rVV10, 0.33 (29%) in optB88-vdW and 0.29 (25%) in RPBE. In rev-vdW-DF2, all of them were too strong. RPBE's error is mostly that of NH₃ and two alkanes, which it binds too weakly or not at all. In rev-vdW-DF2, 7 differences between them of over 0.2 eV (0.61 on average) were 25% off, and 100% had the right sign. So rev-vdW-DF2 missed our pass mark (0.2 eV and 25%, with differences under 50% off and 85% right in sign). Trends between faces are barely tested. No measured case had a halogen, a precursor or a large ligand, or was on Mo or a compound.", "A random 75 early fragments were searched again, about three times as hard and from another seed. In rev-vdW-DF2 that found a state over 0.1 eV lower (3% of a mean formation energy) in 6 of them, by at most 0.8 eV. The larger ones among them had had about 50 to 65 starts on PET-MAD, where later ones have 112."], "first_starts_that_became_something_else_on_PET-MAD": {"CH2CO* + H*": 2}, "formation_energy_eV": {"reaction": "2 CH4(g) + H2O(g) → CH3CO* + 3.5 H2(g)", "rev-vdW-DF2": 0.89, "r²SCAN+rVV10": 1.0, "optB88-vdW": 0.86, "RPBE": 2.01, "range": "1.15 eV, 97% of their mean size (0.14 eV without RPBE)", "signs": "agree"}, "in_rev-vdW-DF2": {"bonded": "C to 2 Ru; O to 2 Ru", "bonds_to_the_slab_Å": {"C5–Ru(s)": [2.1, 2.1], "O6–Ru(s)": [2.08, 2.1]}, "own_bonds_Å": {"C1–H2": 1.1, "C1–H3": 1.1, "C1–H4": 1.1, "C1–C5": 1.51, "C5–O6": 1.39}, "bader_charge_e": -0.67, "bader_charges_e": {"C1": 0.02, "H2": 0.02, "H3": 0.03, "H4": 0.03, "C5": 0.21, "O6": -0.99}, "work_function_eV": {"clean": 5.2, "with_it": 4.87}, "d_band_centre_of_the_bonded_atoms_when_clean_eV": -1.38, "largest_move_of_a_slab_atom_Å": 0.09, "wavenumbers_cm-1": "113 169 171 253 293 354 418 565 853 934 1039 1054 1324 1405 1408 2912 2968 3041", "poses_and_their_eV_above_it_on_the_structures_mesh": [["C to 2 Ru; O to 2 Ru", 0.0], ["C to 2 Ru; O to 2 Ru", 0.05], ["C to 2 Ru; O to 2 Ru", 0.13], ["C to 1 Ru; O to 1 Ru", 0.44]], "structure_Å": "C1 0.00 0.00 2.74; H2 0.04 -1.10 2.71; H3 0.92 0.38 3.22; H4 -0.86 0.32 3.35; C5 -0.11 0.59 1.35; O6 -0.12 1.97 1.40; Ru(s) 1.08 -0.20 -0.21; Ru(s) -1.56 -0.25 0.08; Ru(s) 1.10 2.49 -0.24; Ru(s) -1.63 2.50 0.07"}, "run_times": ["a search for a fragment's poses with the learned potential PET-MAD (62 atoms): 437 s on 16 vCPUs (Intel Xeon).", "relaxations with a learned potential, and not DFT (62 atoms): 20 s on one shared H100.", "rev-vdW-DF2 relaxation of a slab, 6 runs (56 to 62 atoms): 27 to 477 s each on 16 vCPUs (AMD EPYC, Intel Xeon).", "rev-vdW-DF2 single point on a slab, with a search for lower electronic states, 3 runs (56 to 62 atoms): 19 to 218 s each on 16 vCPUs (AMD EPYC).", "r²SCAN+rVV10 single point on a slab, with a search for lower electronic states, 2 runs (56 to 62 atoms): 134 to 194 s each on 16 vCPUs (AMD EPYC).", "optB88-vdW single point on a slab, with a search for lower electronic states, 2 runs (56 to 62 atoms): 37 to 45 s each on 16 vCPUs (AMD EPYC).", "RPBE single point on a slab, with a search for lower electronic states, 2 runs (56 to 62 atoms): 39 to 65 s each on 16 vCPUs (AMD EPYC, Intel Xeon).", "rev-vdW-DF2 force constants of an adsorbate by finite differences in the DFT code (62 atoms): 460 s on 16 vCPUs (AMD EPYC)."]}